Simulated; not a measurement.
{"formula": "LaSiTe3", "space_group": "P2_1/c", "property": "band gap under pressure", "method": {"name": "r²SCAN+rVV10, from cells of slightly less and more volume with the shape and atoms relaxed, at 0 K", "program": "dft", "known_error": "In our tests of r²SCAN on nine mostly stiff crystals without moments, the gap's dE/d ln V was on average 1.0 eV from the measured one and its dE/dP 7 meV per GPa, though a soft crystal's error per GPa can be many times that."}, "notes": ["The slopes leave out spin–orbit coupling, which can change them.", "The remaining notes are on the crystal's structure and ground state.", "The gap in r²SCAN+rVV10 is typically 20 to 30% too narrow, by our tests.", "With spin–orbit coupling a gap in r²SCAN+rVV10 is usually too narrow, so it needn't be nearer the real one than the gap without."], "caution": "Some of these results are doubtful; see the notes after them.", "structure": {"cell": {"a": 7.375, "b": 8.463, "c": 12.472, "beta": 124.43}, "sites": [["La", "4e", 0.2092, 0.1228, 0.2505], ["Si", "4e", 0.1337, 0.5936, 0.0623], ["Te", "4e", 0.09, 0.1828, 0.9389], ["Te", "4e", 0.2887, 0.6892, 0.9397], ["Te", "4e", 0.4122, 0.0266, 0.777]], "relaxed_in": "r²SCAN+rVV10", "starting_structure": "a calculated one from the Alexandria database"}, "values": {"gap_slope_with_pressure_meV_per_GPa": -33.8, "gap_slope_with_log_volume_eV": 1.3, "least_direct_gap_slope_with_log_volume_eV": 0.74, "hydrostatic_bulk_modulus_GPa": 38.3}, "ground_state": {"method": "r²SCAN+rVV10", "program": "dft", "energy_above_hull_meV_per_atom": 1, "band_gap_eV": 1.66, "band_gap_with_spin_orbit_eV": 1.46, "magnetic_order": "none"}, "notes_on_the_results": {"notes": ["With 2% less and more volume (steps of 0.02 in ln V), and the shape and atoms relaxed, the pressure changes by +0.80 and −0.73 GPa, which is a bulk modulus of 38.3 GPa. Each 1% of volume changes a by 0.48%, b by 0.17% and c by 0.39%, and the angles too.", "The r²SCAN+rVV10 gap changes by −28 meV when squeezed and by +24 meV when stretched, so dE/d ln V is 1.30 eV and dE/dP is −33.8 meV per GPa.", "The least direct gap changes by −17 meV when squeezed and by +13 meV when stretched, so its dE/d ln V is 0.74 eV and its dE/dP is −19.4 meV per GPa.", "A slope of under 1 eV in the volume is within the method's error, so even its sign is unsure."]}, "run_times": {"this_property": ["r²SCAN+rVV10 relaxation in a fixed cell, 9 runs (20 atoms, 60 k-points): from 18 s (1 step) to 43 s (5 steps) on 16 vCPUs (AMD EPYC), summing to 4.1 min.", "r²SCAN+rVV10 single point with band energies, 3 runs (20 atoms, bands at 50 k-points): from 18 s (18 k-points) to 24 s (16 k-points) on 16 vCPUs (AMD EPYC), summing to 62 s.", "Together these used 82 vCPU-minutes."]}}